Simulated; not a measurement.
{"formula": "CaPdAgZn", "space_group": "R3m", "property": "plasma frequency and Fermi velocity", "method": {"name": "r²SCAN", "program": "The DFT code and BoltzTraP2 26.3.1", "known_error": "In our tests on 28 metals, its plasma frequencies missed the measured ones by 13% in the median and were mostly too high, most of all in the magnets Fe and FeSn, at 1.7 and 2.6 times the measured."}, "notes": ["BoltzTraP2 interpolated the bands from 280 irreducible k-points. The sums over the Fermi surface are at 300 K, without spin–orbit coupling. The plasma frequency is Drude's, unscreened. All electrons are taken to have one mean free path λ, which isn't calculated. Correlations that make electrons heavier are left out."], "structure": {"cell": {"a": 4.442, "c": 14.511}, "sites": [["Ca", "3a", 0, 0, 0], ["Pd", "3a", 0, 0, 0.2044], ["Ag", "3a", 0, 0, 0.7933], ["Zn", "3a", 0, 0, 0.5177]], "relaxed_in": "r²SCAN", "starting_structure": "a calculated one from the Alexandria database"}, "values": {"plasma_frequency_eV": 6.29, "rms_fermi_velocity_1e5_m_per_s": 9.31, "resistivity_times_mean_free_path_1e-16_ohm_m2": 12.0, "lowest_plasma_frequency_eV": 4.89, "highest_plasma_frequency_eV": 6.89, "resistivity_times_mean_free_path_along_best_axis_1e-16_ohm_m2": 10.2, "resistivity_times_mean_free_path_along_worst_axis_1e-16_ohm_m2": 18.3}, "ground_state": {"method": "r²SCAN", "program": "dft", "energy_above_hull_meV_per_atom": 85, "magnetic_order": "none"}, "notes_on_the_results": {"notes": ["The plasma frequency is 6.89 eV in the ab plane and 4.89 along c, with a root mean square of 6.29. On their own k-mesh, these sums have 0.36 states per eV and atom at the Fermi level.", "The resistivity times λ is 10.2 × 10⁻¹⁶ Ω m² in the ab plane and 18.3 along c, with a harmonic mean of 12.0."]}, "run_times": {"this_property": ["r²SCAN single point with band energies, 3 runs (4 atoms, 675 k-points): from 24 s (bands at 111 k-points) to 40 s (bands at 320 k-points) on 4 vCPUs (Intel Xeon), summing to 1.7 min.", "BoltzTraP2, band interpolation and Boltzmann transport, 2 runs (4 atoms, 3 bands): 7 s (111 irreducible k-points) and 9 s (280 irreducible k-points) on 4 vCPUs (AMD EPYC).", "Together these used 7.9 vCPU-minutes."]}}